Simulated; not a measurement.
{"formula": "HoRh2", "space_group": "Fd-3m", "property": "relaxed structure and ground state", "method": {"name": "vdW-DF3-opt2", "program": "VASP 6.6.1", "in_general": "The crystal is relaxed with density functional theory in VASP, a plane-wave PAW code, using vdW-DF3-opt2, a nonlocal van der Waals functional, with spin. DFT starts from a learned potential's guess (PET-MAD or PET-OMat) where that lies near the starting structure, and from the starting structure too where the guess goes far. A few collinear magnetic orders are tried wherever a moment survives, and the relaxation keeps the starting symmetry unless such an order lowers it. All this is at 0 K, for perfectly ordered crystals, without zero-point energy, spin–orbit coupling or a Hubbard U. VASP gives the energies, forces and stresses, and our own optimiser moves the atoms and the cell, with the stress corrected for the finite cutoff.", "caveats": ["Holding 4f in the core can leave false steps in formation energy against La and Lu, which keep it in the valence. We haven't measured them in vdW-DF3-opt2. A frozen 4f shell overstates the lanthanides' contraction. In our r²SCAN tests against measured cells, insulators' volumes were typically 2% too large with Pr or Nd and 1 to 2% too small with Dy to Tm, against 0.5% too large with Y, La or Lu.", "Our PAW files hold the 4f electrons of Ho in the core, as those of a trivalent ion, so its 4f moments and levels are left out unless a method treats that shell by name."]}, "notes": ["Ho is calculated as trivalent, with its 4f electrons held in the core, so their moment and levels are left out.", "Holding 4f in the core can leave false steps in formation energy against La and Lu, which keep it in the valence. We haven't measured them in vdW-DF3-opt2. A frozen 4f shell overstates the lanthanides' contraction. In our r²SCAN tests against measured cells, insulators' volumes were typically 2% too large with Pr or Nd and 1 to 2% too small with Dy to Tm, against 0.5% too large with Y, La or Lu."], "structure": {"origin_choice": 2, "cell": {"a": 7.454}, "sites": [["Ho", "8a", 0.125, 0.125, 0.125], ["Rh", "16d", 0.5, 0.5, 0.5]], "relaxed_in": "vdW-DF3-opt2", "starting_structure": "a measured one from the Crystallography Open Database", "before_relaxation": {"space_group": "Fd-3m", "origin_choice": 2, "cell": {"a": 7.425}, "sites": [["Ho", "8a", 0.125, 0.125, 0.125], ["Rh", "16d", 0.5, 0.5, 0.5]]}}, "values": {"volume_Å3_per_atom": 17.26, "density_g_per_cm3": 11.89, "formation_energy_eV_per_atom": -0.773, "band_gap_eV": 0.0, "magnetic_order_without_4f_moments": "none"}, "measured": ["Measured at an unlisted temperature: a = 7.425 Å (Loebich and Raub, Journal of the Less-Common Metals 46, 1, 1976; COD 1522391). The relaxed volume is 1.2% larger."], "notes_on_the_results": {"notes": ["Relaxed HoRh₂: space group Fd-3m, 6 atoms in the primitive cell, 17.26 Å³ per atom, 11.89 g/cm³", "Neighbours: Ho has 12 Rh at 3.09 Å and 4 Ho at 3.23 Å. Rh has 6 Rh at 2.64 Å and 6 Ho at 3.09 Å [icosahedron].", "Formation energy: −0.773 eV per atom, from hcp Ho (space group P6_3/mmc) and fcc Rh (space group Fm-3m).", "Magnetism: no moments. No lower state came from starting with parallel spins. Ho's 4f moment is left out, since its 4f electrons are held in the core.", "Band gap (vdW-DF3-opt2): none, so it is a metal. The density of states at the Fermi level, averaged over about 0.1 eV, is 0.50 per eV per atom."]}, "run_times": {"this_calculation": ["VASP, vdW-DF3-opt2 single point, 4 runs (6 atoms): from 31 s (6×6×6 k-mesh, light settings) to 48 s (432 k-points) on 16 vCPUs (AMD EPYC), summing to 2.5 min.", "The learned potential PET-OMat, finite-difference Hessian to precondition DFT's relaxation (6 atoms): 7 s on 4 vCPUs (Intel Xeon).", "VASP, vdW-DF3-opt2 relaxation (6 atoms, 6×6×6 k-mesh, 3 steps): 86 s on 16 vCPUs (AMD EPYC).", "VASP, vdW-DF3-opt2 single point with band energies (6 atoms, 432 k-points, bands at 45 k-points): 45 s on 16 vCPUs (AMD EPYC).", "Together these used 75 vCPU-minutes."]}}